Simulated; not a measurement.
{"material": "amorphous SiO₂/largely crystalline HfO₂ with an oxide layer of 75% Ho and 25% Ti", "family": "dipole layers between amorphous silica and largely crystalline hafnia", "design": {"dopant": "Ti", "codopant": "Ho", "share": 75}, "added_cations_1e14_per_cm2": {"Ho": 5.44, "Ti": 1.81}, "method": "Learned potentials made this structure. NEP89 quenched the two films, and PET-MAD relaxed them, and then, with every mass set to 25 u, melted the middle of the stack at 5000 K, held it at 3200 K for 4.5 ps, cooled it to 1400 K in 9 ps and then to 100 K, and relaxed it. r²SCAN in our DFT code at 500 eV (PAW, Γ point, dipole correction) then relaxed it for up to 12 steps, towards 0.12 eV/Å. Atoms tagged 0 stayed where the potentials put them, and those tagged 2 moved as one body. The undoped stacks' and crystalline oxides' values were calculated beforehand in our DFT code, with the same PAW files. A threshold shift is the vacuum step of a blank, which is the same stack with a layer of HfO₂, less this stack's. The learned potential is poor for open 4f shells, so it melted Y in place of Ho, and only the DFT relaxation tells the two apart. There Ho is trivalent, with its 4f electrons held in the core, so their levels are left out of the gap.", "check_against_measurements": "This method missed its check: for six elements, differences between mean shifts were 0.32 V off, where 0.25 was allowed and predicting no change gives 0.44. That supports a large change's direction, and not its size. The other quantities are unchecked. No measured shift was compared for Ho. Measured with Ti alone, in other stacks: about +0.25 V for 1 nm of its oxide (Maeng et al., Applied Physics Letters 96, 082905, 2010).", "limits": "There is no silicon channel, gate metal or fixed charge, and the layer was put at the interface by hand. The potentials have no explicit long-range electrostatics. PET-MAD's energies favour large dipoles more than r²SCAN's do, so it probably exaggerates differences between layers. The slab's free faces can set its gap. The melt's height is fixed by an assumed volume for each oxide, which the added thickness mostly repeats.", "note": "This is one small glass. Its step scatters from glass to glass by 0.6 to 1.2 V, depending on the layer, so only the mean of many is a prediction. A state's shares are as our DFT code divides it among the atoms, and another division would give other shares.", "caution": "Some of these results are doubtful; see the notes after them.", "zero_of_the_shifts": "The blank only adds HfO₂ to HfO₂, which should shift nothing, yet its vacuum step lies 0.26 ± 0.05 V from that of the stack with no layer, for an unknown cause. So the zero of these shifts is unsure by about that much, and those from the blank were mostly more negative than the measured ones. This layer's mean shift is negative from the blank and positive from the stack with no layer, so the calculation doesn't show which way it moves a threshold.", "threshold_shift_of_all_cells_V": {"mean": -0.199, "standard_error": 0.074, "cells": 127, "mean_from_the_stack_with_no_layer": 0.061}, "r2SCAN": {"vacuum_step_hafnia_less_silica_eV": -1.561, "slab_gap_eV": 2.883, "highest_filled_state_shares": {"O": 0.96, "Si": 0.02, "Hf": 0.0, "Ho": 0.02, "Ti": 0.0}, "lowest_empty_state_shares": {"O": 0.22, "Si": 0.01, "Hf": 0.03, "Ho": 0.01, "Ti": 0.73}, "threshold_shift_V": -0.116, "largest_force_left_eV_per_angstrom": 0.114, "dopants": {"Ho": {"effective_coordination_number": 4.69, "oxygen_bond_angstrom": 2.202, "share_of_its_oxygens_on_Si": 0.42, "share_of_its_oxygens_on_Hf": 0.58}, "Ti": {"effective_coordination_number": 4.42, "oxygen_bond_angstrom": 1.87, "share_of_its_oxygens_on_Si": 0.44, "share_of_its_oxygens_on_Hf": 0.56}}, "Si_O_Si_bridges": 41, "oxygens_on_one_Si": 14, "O_O_bonds": 0}, "structure_from_the_learned_potentials": {"cell_angstrom": [10.5, 10.5, 29.0], "elements": "O O O O Si O O Si Si Si O O Si O O O O Si Si O O O O O Si Si O Si O O O O O Si Si Si O Si Si Si Si O O O O O O Si O O O O O O O O O O Si Si Si O O Si O O Si O O O Si O O O Hf O O Hf O O O Hf O O Hf O Hf Hf O O O O Hf Hf Hf O O O Hf Hf O O O O O O O Hf Hf Hf Hf O O Hf Hf O O O O Hf O O Hf Hf O Hf O Hf O O O Hf O O O O O O Hf O O O O O Ho O Ho O O O Ho Ho O O Ti Ho O O O O O O Ho Ti O", "tags": "010010111110011101101110100110101000000001110010011010100001000001101110212112121222212221121112211222222211111112221111121121121212121222221211111111111111111111111", "positions_angstrom": [[6.782, 2.084, 7.352], [9.547, 8.523, 10.289], [2.41, 1.189, 8.149], [6.141, 0.869, 5.112], [0.99, 6.931, 16.604], [6.708, 7.78, 6.38], [5.564, 7.675, 11.878], [1.245, 2.816, 11.297], [10.095, 4.652, 9.543], [6.327, 9.064, 12.293], [2.696, 3.308, 11.975], [4.824, 8.987, 5.233], [7.979, 6.825, 6.798], [4.953, 4.98, 11.925], [4.59, 6.2, 9.781], [9.961, 6.11, 10.256], [10.348, 5.186, 8.034], [2.374, 0.501, 9.602], [8.834, 7.2, 9.726], [9.706, 1.882, 7.754], [1.434, 1.342, 10.616], [5.316, 10.314, 12.117], [8.734, 3.864, 9.924], [5.014, 4.557, 7.549], [5.173, 0.951, 10.987], [10.426, 5.354, 6.418], [1.465, 5.712, 5.966], [7.279, 4.847, 14.983], [2.051, 9.444, 9.252], [2.702, 5.34, 8.244], [0.894, 3.854, 10.102], [10.083, 3.88, 5.862], [0.199, 2.855, 12.49], [9.359, 0.531, 8.588], [7.016, 2.098, 5.739], [4.957, 0.007, 5.84], [5.346, 5.989, 5.29], [6.513, 0.741, 8.209], [1.21, 9.049, 7.872], [5.143, 7.518, 5.9], [9.977, 2.309, 6.208], [7.507, 6.619, 10.438], [7.677, 4.248, 13.499], [7.239, 6.483, 14.98], [9.336, 6.486, 5.923], [7.905, 10.429, 8.227], [3.793, 0.596, 10.306], [2.366, 6.455, 7.117], [0.948, 1.643, 5.873], [5.231, 2.399, 11.776], [6.213, 1.078, 9.765], [7.331, 5.355, 6.988], [9.992, 9.832, 12.549], [8.602, 1.874, 5.399], [4.121, 3.617, 9.82], [1.222, 7.476, 7.662], [6.362, 3.542, 5.339], [3.753, 7.246, 6.763], [2.174, 0.802, 6.553], [4.482, 6.552, 11.382], [5.979, 4.816, 6.268], [10.334, 9.829, 8.147], [5.356, 10.391, 7.438], [4.13, 4.898, 8.865], [1.809, 9.721, 6.525], [3.407, 3.812, 15.933], [4.174, 3.59, 11.449], [3.577, 0.885, 5.732], [9.362, 0.627, 10.219], [3.093, 6.956, 12.042], [9.184, 9.803, 11.18], [8.545, 7.534, 8.118], [7.651, 5.538, 22.062], [1.303, 0.482, 17.626], [2.399, 6.657, 22.358], [3.525, 1.239, 16.668], [9.202, 1.188, 15.046], [9.401, 1.406, 22.36], [4.389, 6.086, 17.772], [7.649, 8.065, 21.87], [2.266, 6.352, 15.746], [4.149, 4.074, 23.458], [4.141, 2.817, 21.875], [5.9, 8.03, 23.821], [2.399, 1.409, 22.36], [8.031, 5.508, 17.847], [5.902, 6.656, 22.353], [4.149, 9.323, 23.456], [2.402, 5.223, 23.888], [1.716, 9.527, 14.984], [7.625, 7.863, 18.883], [0.646, 8.064, 21.872], [7.909, 0.747, 16.56], [0.956, 7.796, 19.656], [2.814, 9.849, 16.656], [5.903, 5.222, 23.882], [0.648, 2.815, 21.877], [2.406, 6.458, 20.178], [1.922, 2.509, 17.264], [5.901, 1.406, 22.358], [9.4, 2.779, 23.83], [2.397, 8.031, 23.828], [5.9, 10.47, 23.885], [2.401, 10.472, 23.886], [4.149, 0.292, 22.066], [7.649, 2.814, 21.874], [5.987, 3.342, 18.589], [5.031, 2.778, 16.904], [7.464, 2.278, 19.502], [0.686, 0.66, 19.572], [4.067, 10.329, 19.985], [5.883, 4.354, 15.743], [7.598, 9.542, 11.474], [0.65, 9.319, 23.457], [7.65, 9.319, 23.455], [9.401, 10.469, 23.886], [2.554, 1.286, 20.239], [5.799, 9.163, 20.103], [6.249, 8.056, 16.772], [9.602, 4.029, 17.689], [9.208, 1.116, 20.271], [7.651, 0.289, 22.068], [7.9, 5.821, 19.742], [5.521, 7.792, 18.623], [9.399, 8.028, 23.824], [7.982, 9.571, 19.98], [8.463, 2.368, 17.639], [7.652, 4.072, 23.455], [5.74, 1.282, 20.295], [9.399, 5.222, 23.884], [0.53, 2.694, 18.706], [0.651, 4.071, 23.461], [9.98, 9.333, 19.486], [5.899, 2.782, 23.826], [6.161, 1.405, 16.068], [0.651, 0.288, 22.067], [0.652, 5.536, 22.068], [2.399, 2.781, 23.832], [9.402, 6.655, 22.355], [4.141, 8.066, 21.872], [2.105, 9.418, 19.958], [4.149, 5.54, 22.067], [4.569, 6.489, 14.587], [3.358, 3.335, 18.371], [7.42, 4.725, 11.307], [0.507, 3.405, 16.166], [2.736, 7.762, 14.01], [8.614, 9.41, 16.257], [4.166, 8.896, 15.288], [5.859, 6.234, 20.103], [8.465, 7.298, 16.694], [4.008, 4.802, 19.737], [4.126, 9.293, 18.192], [8.674, 3.959, 19.669], [5.746, 7.908, 15.054], [9.742, 3.105, 14.337], [6.687, 8.929, 13.868], [10.425, 7.459, 15.487], [7.432, 0.281, 18.544], [8.651, 4.404, 15.773], [1.57, 8.127, 17.582], [9.596, 6.708, 20.267], [10.079, 9.681, 14.638], [4.003, 5.482, 16.055], [0.189, 5.974, 17.643]]}, "structure_after_r2SCAN": {"cell_angstrom": [10.5, 10.5, 29.0], "elements": "O O O O Si O O Si Si Si O O Si O O O O Si Si O O O O O Si Si O Si O O O O O Si Si Si O Si Si Si Si O O O O O O Si O O O O O O O O O O Si Si Si O O Si O O Si O O O Si O O O Hf O O Hf O O O Hf O O Hf O Hf Hf O O O O Hf Hf Hf O O O Hf Hf O O O O O O O Hf Hf Hf Hf O O Hf Hf O O O O Hf O O Hf Hf O Hf O Hf O O O Hf O O O O O O Hf O O O O O Ho O Ho O O O Ho Ho O O Ti Ho O O O O O O Ho Ti O", "tags": "010010111110011101101110100110101000000001110010011010100001000001101110212112121222212221121112211222222211111112221111121121121212121222221211111111111111111111111", "positions_angstrom": [[6.782, 2.084, 7.352], [9.6, 8.509, 10.27], [2.41, 1.189, 8.149], [6.141, 0.869, 5.112], [1.084, 6.763, 16.479], [6.708, 7.78, 6.38], [5.574, 7.657, 11.847], [1.287, 2.82, 11.26], [10.156, 4.655, 9.546], [6.359, 9.037, 12.241], [2.723, 3.31, 11.967], [4.824, 8.987, 5.233], [7.979, 6.825, 6.798], [5.002, 4.957, 11.887], [4.64, 6.192, 9.743], [10.053, 6.12, 10.238], [10.348, 5.186, 8.034], [2.388, 0.487, 9.597], [8.888, 7.178, 9.72], [9.706, 1.882, 7.754], [1.46, 1.334, 10.612], [5.36, 10.301, 12.118], [8.807, 3.859, 9.942], [5.014, 4.557, 7.549], [5.183, 0.928, 10.985], [10.426, 5.354, 6.418], [1.465, 5.712, 5.966], [7.37, 4.701, 14.869], [2.057, 9.435, 9.246], [2.702, 5.34, 8.244], [0.97, 3.854, 10.054], [10.083, 3.88, 5.862], [0.22, 2.874, 12.423], [9.359, 0.531, 8.588], [7.016, 2.098, 5.739], [4.957, 0.007, 5.84], [5.346, 5.989, 5.29], [6.513, 0.741, 8.209], [1.21, 9.049, 7.872], [5.143, 7.518, 5.9], [9.977, 2.309, 6.208], [7.59, 6.566, 10.47], [7.737, 4.078, 13.395], [7.341, 6.333, 14.832], [9.336, 6.486, 5.923], [7.905, 10.429, 8.227], [3.806, 0.551, 10.31], [2.366, 6.455, 7.117], [0.948, 1.643, 5.873], [5.232, 2.374, 11.769], [6.209, 1.092, 9.757], [7.331, 5.355, 6.988], [9.942, 9.826, 12.53], [8.602, 1.874, 5.399], [4.118, 3.609, 9.81], [1.222, 7.476, 7.662], [6.362, 3.542, 5.339], [3.753, 7.246, 6.763], [2.174, 0.802, 6.553], [4.522, 6.518, 11.34], [5.979, 4.816, 6.268], [10.334, 9.829, 8.147], [5.356, 10.391, 7.438], [4.13, 4.898, 8.865], [1.809, 9.721, 6.525], [3.51, 3.646, 15.775], [4.199, 3.574, 11.435], [3.577, 0.885, 5.732], [9.367, 0.628, 10.215], [3.113, 6.884, 11.964], [9.178, 9.784, 11.142], [8.545, 7.534, 8.118], [7.767, 5.265, 21.925], [1.39, 0.283, 17.503], [2.515, 6.384, 22.222], [3.624, 1.068, 16.581], [9.312, 1.011, 14.982], [9.517, 1.132, 22.223], [4.488, 5.905, 17.646], [7.765, 7.791, 21.733], [2.35, 6.173, 15.619], [4.265, 3.8, 23.322], [4.257, 2.544, 21.739], [6.016, 7.757, 23.685], [2.515, 1.135, 22.223], [8.132, 5.323, 17.72], [6.017, 6.383, 22.217], [4.265, 9.05, 23.32], [2.518, 4.95, 23.752], [1.818, 9.376, 14.87], [7.739, 7.66, 18.733], [0.762, 7.79, 21.736], [7.982, 0.547, 16.441], [1.052, 7.56, 19.512], [2.914, 9.675, 16.54], [6.019, 4.949, 23.746], [0.764, 2.541, 21.741], [2.512, 6.213, 20.043], [2.004, 2.331, 17.152], [6.016, 1.133, 22.222], [9.516, 2.505, 23.694], [2.513, 7.757, 23.691], [6.016, 10.197, 23.748], [2.517, 10.199, 23.75], [4.265, 0.018, 21.93], [7.765, 2.541, 21.738], [6.072, 3.137, 18.474], [5.117, 2.617, 16.779], [7.562, 2.073, 19.371], [0.791, 0.434, 19.445], [4.178, 10.097, 19.846], [5.989, 4.214, 15.64], [7.582, 9.493, 11.345], [0.765, 9.046, 23.32], [7.766, 9.045, 23.319], [9.516, 10.196, 23.75], [2.669, 1.048, 20.095], [5.91, 8.928, 19.977], [6.366, 7.869, 16.633], [9.684, 3.84, 17.568], [9.311, 0.888, 20.136], [7.766, 0.016, 21.932], [7.998, 5.628, 19.608], [5.634, 7.589, 18.472], [9.515, 7.754, 23.688], [8.08, 9.36, 19.847], [8.556, 2.179, 17.504], [7.767, 3.799, 23.318], [5.876, 1.033, 20.163], [9.515, 4.948, 23.748], [0.622, 2.488, 18.589], [0.766, 3.798, 23.325], [10.094, 9.102, 19.366], [6.015, 2.508, 23.69], [6.257, 1.26, 15.946], [0.766, 0.014, 21.93], [0.768, 5.263, 21.932], [2.514, 2.508, 23.695], [9.518, 6.382, 22.218], [4.257, 7.793, 21.736], [2.22, 9.174, 19.825], [4.265, 5.267, 21.931], [4.65, 6.34, 14.453], [3.441, 3.199, 18.222], [7.434, 4.65, 11.268], [0.583, 3.227, 16.052], [2.807, 7.599, 13.943], [8.712, 9.216, 16.155], [4.254, 8.714, 15.199], [5.958, 6.025, 19.968], [8.568, 7.107, 16.551], [4.11, 4.649, 19.589], [4.244, 9.084, 18.053], [8.753, 3.757, 19.543], [5.841, 7.753, 14.92], [9.79, 2.927, 14.264], [6.774, 8.86, 13.798], [10.52, 7.307, 15.374], [7.543, 0.069, 18.412], [8.753, 4.281, 15.648], [1.688, 7.95, 17.444], [9.711, 6.468, 20.131], [10.185, 9.532, 14.575], [4.1, 5.314, 15.92], [0.283, 5.816, 17.526]]}, "notes_on_the_results": {"known_limit": "Where our DFT code holds a lanthanide's 4f shell in the core, it uses pslibrary's PAW files with an added f projector. That projector was set by agreement with VASP, so a repeat in VASP isn't wholly independent. "}, "run_times": ["melt and quench of 2 cells with the learned potential PET-MAD, 64 runs (165 atoms): 2,099 to 6,058 s each on 4 vCPUs (AMD EPYC, Intel Xeon).", "r²SCAN relaxation in our DFT code, 128 runs (165 atoms): 140 to 911 s each on 16 vCPUs (AMD EPYC, Intel Xeon).", "HSE06 single point in our DFT code, 4 runs (165 atoms): 481 to 736 s each on 16 vCPUs (AMD EPYC)."]}